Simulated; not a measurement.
{"formula": "Ca2MgAsP", "space_group": "Cmc2_1", "property": "band gap under pressure", "method": {"name": "r²SCAN, from cells of slightly less and more volume with the shape and atoms relaxed, at 0 K", "program": "dft", "known_error": "In our tests of r²SCAN on nine mostly stiff crystals without moments, the gap's dE/d ln V was on average 1.0 eV from the measured one and its dE/dP 7 meV per GPa, though a soft crystal's error per GPa can be many times that."}, "notes": ["The remaining notes are on the crystal's structure and ground state.", "The gap in r²SCAN is typically 20 to 30% too narrow, by our tests."], "caution": "Some of these results are doubtful; see the notes after them.", "structure": {"cell": {"a": 4.219, "b": 15.943, "c": 7.286}, "sites": [["Ca", "4a", 0, 0.0388, 0], ["Ca", "4a", 0, 0.2051, 0.35], ["Mg", "4a", 0, 0.4016, 0.1576], ["As", "4a", 0, 0.4375, 0.7951], ["P", "4a", 0, 0.1755, 0.7465]], "relaxed_in": "r²SCAN", "starting_structure": "a calculated one from the Open Quantum Materials Database"}, "values": {"gap_slope_with_pressure_meV_per_GPa": -17.1, "gap_slope_with_log_volume_eV": 0.85, "least_direct_gap_slope_with_log_volume_eV": 0.18, "hydrostatic_bulk_modulus_GPa": 49.9}, "ground_state": {"method": "r²SCAN", "program": "dft", "energy_above_hull_meV_per_atom": 0, "band_gap_eV": 1.7, "magnetic_order": "none"}, "notes_on_the_results": {"notes": ["With 2% less and more volume (steps of 0.02 in ln V), and the shape and atoms relaxed, the pressure changes by +1.03 and −0.96 GPa, which is a bulk modulus of 49.9 GPa. Each 1% of volume changes a by 0.23%, b by 0.32% and c by 0.45%.", "The r²SCAN gap changes by −18 meV when squeezed and by +16 meV when stretched, so dE/d ln V is 0.85 eV and dE/dP is −17.1 meV per GPa.", "The least direct gap changes by −4 meV when squeezed and by +3 meV when stretched, so its dE/d ln V is 0.18 eV and its dE/dP is −3.6 meV per GPa.", "A slope of under 1 eV in the volume is within the method's error, so even its sign is unsure."]}, "run_times": {"this_property": ["r²SCAN relaxation in a fixed cell, 6 runs (10 atoms, 162 k-points): from 10 s (2 steps) to 31 s (4 steps) on 16 vCPUs (AMD EPYC), summing to 1.8 min.", "r²SCAN single point with band energies, 3 runs (10 atoms, 48 k-points, bands at 27 k-points): 14 to 24 s each on 4 vCPUs (AMD EPYC), summing to 54 s.", "Together these used 32 vCPU-minutes."]}}